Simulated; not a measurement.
{"formula": "C8H24InPSi2", "space_group": "P-1", "property": "orbital make-up of the electronic states", "method": {"name": "r²SCAN+rVV10, with Löwdin's projections of the states", "program": "our DFT code", "known_error": "In our tests on 61 crystals, our DFT code and VASP agreed within 0.05 eV on a centre and 1 point on a share nine times in ten, but another choice of orbitals often changes a share by 10 to 60% of itself, and typically moves a centre by 0.1 eV, or by 0.3 for an early metal's d and 0.7 for a metal's p."}, "notes": ["Our DFT code projects the states on free atoms' orbitals, made orthogonal by Löwdin's method, and our own script averages over energy, so counts and shares are approximate.", "A shell's centre is the mean energy of the middle 80% of its filled states, over all its element's atoms, and its marks are the means around their 10% and 90% points. Its count includes its share of the bonds, so a formally empty shell has one too.", "Energies are from the valence-band top, and states are counted down to −12 eV, or −17 for In 5s, In 5p, Si 3p, C 2p and P 3p. A shell may have gaps between its marks, so its centre is a mean and needn't be a level. Weight in a distant band can pull a mark far out, and the centre too.", "The shares of the highest filled and the lowest empty state are means over any states that are degenerate with them. Those within 0.3 eV can differ, since a flatter band nearby can outweigh that state.", "These states are calculated without spin–orbit coupling, which would split In 5p.", "The remaining notes are on the crystal's structure and ground state.", "In a crystal of molecules, the gap in r²SCAN+rVV10 was typically 35 to 45% narrower than by G₀W₀ in our tests."], "caution": "Some of these results are doubtful; see the notes after them.", "values": {"filled_shells": {"In 5s": {"electrons_per_atom": 1.0, "centre_eV": -4.41, "lower_mark_eV": -9.8, "upper_mark_eV": -2.9}, "In 5p": {"electrons_per_atom": 1.5, "centre_eV": null, "lower_mark_eV": null, "upper_mark_eV": -0.2}, "Si 3p": {"electrons_per_atom": 2.0, "centre_eV": null, "lower_mark_eV": null, "upper_mark_eV": -1.6}, "C 2p": {"electrons_per_atom": 3.7, "centre_eV": -4.05, "lower_mark_eV": -5.7, "upper_mark_eV": -1.6}, "P 3p": {"electrons_per_atom": 3.9, "centre_eV": -1.71, "lower_mark_eV": -5.7, "upper_mark_eV": -0.2}, "H 1s": {"electrons_per_atom": 0.6, "centre_eV": -4.64, "lower_mark_eV": -8.4, "upper_mark_eV": -3.1}}, "shares_within_0.3_eV_of_the_valence_band_top_percent": {"P 3p": 43, "C 2p": 34, "In 5p": 13, "H 1s": 4, "Si 3p": 1, "the rest": 5}, "shares_within_0.3_eV_of_the_conduction_band_bottom_percent": {"In 5s": 21, "H 1s": 13, "In 5p": 13, "P 3p": 9, "Si 3p": 8, "C 2p": 8, "the rest": 28}, "shares_of_the_highest_filled_state_percent": {"P 3p": 45, "C 2p": 34, "In 5p": 13, "H 1s": 3, "the rest": 5}, "shares_of_the_lowest_empty_state_percent": {"H 1s": 37, "In 5s": 10, "C 2p": 3, "P 3p": 1, "the rest": 48}}, "structure": {"cell": {"a": 9.098, "b": 9.261, "c": 9.454, "alpha": 77.65, "beta": 83.03, "gamma": 65.6}, "sites": [["In", "2i", 0.0471, 0.1569, 0.0701], ["Si", "2i", 0.1862, 0.1203, 0.6519], ["Si", "2i", 0.2479, 0.6872, 0.2508], ["C", "2i", 0.117, 0.1587, 0.4632], ["C", "2i", 0.133, 0.6214, 0.8672], ["C", "2i", 0.2502, 0.2833, 0.6695], ["C", "2i", 0.2258, 0.4902, 0.2926], ["C", "2i", 0.2993, 0.1178, 0.0788], ["C", "2i", 0.318, 0.7205, 0.4147], ["C", "2i", 0.3619, 0.9213, 0.6902], ["C", "2i", 0.4003, 0.6863, 0.0991], ["P", "2i", 0.0103, 0.887, 0.1809], ["H", "2i", 0.0187, 0.2774, 0.4371], ["H", "2i", 0.0757, 0.0687, 0.4462], ["H", "2i", 0.0681, 0.557, 0.837], ["H", "2i", 0.1516, 0.4025, 0.6496], ["H", "2i", 0.2099, 0.5437, 0.9565], ["H", "2i", 0.1464, 0.4838, 0.3879], ["H", "2i", 0.1759, 0.4708, 0.2024], ["H", "2i", 0.2165, 0.1569, 0.3849], ["H", "2i", 0.2352, 0.7193, 0.5083], ["H", "2i", 0.21, 0.6438, 0.7748], ["H", "2i", 0.2934, 0.2656, 0.7773], ["H", "2i", 0.3067, 0.2327, 0.078], ["H", "2i", 0.3529, 0.0348, 0.1774], ["H", "2i", 0.3303, 0.8357, 0.3941], ["H", "2i", 0.3309, 0.8214, 0.6821], ["H", "2i", 0.3483, 0.284, 0.5903], ["H", "2i", 0.3435, 0.3901, 0.3146], ["H", "2i", 0.3701, 0.068, -0.0139], ["H", "2i", 0.3657, 0.6699, -0.001], ["H", "2i", 0.4059, 0.8996, 0.7984], ["H", "2i", 0.4192, 0.7981, 0.0768], ["H", "2i", 0.4366, 0.6253, 0.4433], ["H", "2i", 0.4619, 0.9193, 0.6122], ["H", "2i", 0.4838, 0.4127, 0.8703]], "relaxed_in": "r²SCAN+rVV10", "starting_structure": "a calculated one from the Materials Project"}, "ground_state": {"method": "r²SCAN+rVV10", "program": "our DFT code", "energy_above_hull_meV_per_atom": 72, "magnetic_order": "none"}, "notes_on_the_results": {"notes": ["Part of In 5p lies far down, among the s bands, which pull its lower mark down to −10.9 eV, and can pull its centre too, which comes out at −2.63 eV, so neither is given as a value.", "Part of Si 3p lies far down, among the s bands, which pull its lower mark down to −12.2 eV, and can pull its centre too, which comes out at −4.55 eV, so neither is given as a value.", "The rest of the states lies in shells that aren't named, such as most elements' outer s, or in no orbital, as between the atoms. At the lowest empty state it is so large that the named shells are a poor description."]}, "run_times": {"this_property": ["Our DFT code, r²SCAN+rVV10 single point with density of states (72 atoms, 3×3×3 k-mesh, 294-point k-mesh for the density of states): 2.1 min on 16 vCPUs (AMD EPYC)."]}}